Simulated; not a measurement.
{"formula": "C6H10N4O", "space_group": "P-1", "property": "orbital make-up of the electronic states", "method": {"name": "r²SCAN+rVV10, with Löwdin's projections of the states", "program": "our DFT code", "known_error": "In our tests on 61 crystals, our DFT code and VASP agreed within 0.05 eV on a centre and 1 point on a share nine times in ten, but another choice of orbitals often changes a share by 10 to 60% of itself, and typically moves a centre by 0.1 eV, or by 0.3 for an early metal's d and 0.7 for a metal's p."}, "notes": ["Our DFT code projects the states on free atoms' orbitals, made orthogonal by Löwdin's method, and our own script averages over energy, so counts and shares are approximate.", "A shell's centre is the mean energy of the middle 80% of its filled states, over all its element's atoms, and its marks are the means around their 10% and 90% points. Its count includes its share of the bonds, so a formally empty shell has one too.", "What a shell has below the lowest energy that is counted, as in the 2s bands of N, O and F, is left out, so its count can be short.", "Energies are from the valence-band top, and states are counted down to −12 eV. A shell may have gaps between its marks, so its centre is a mean and needn't be a level. Weight in a distant band can pull a mark far out, and the centre too.", "The shares of the highest filled and the lowest empty state are means over any states that are degenerate with them. Those within 0.3 eV can differ, since a flatter band nearby can outweigh that state.", "The rest of the states lies in shells that aren't named, such as most elements' outer s, or in no orbital, as between the atoms.", "The remaining notes are on the crystal's structure and ground state.", "In a crystal of molecules, the gap in r²SCAN+rVV10 was typically 35 to 45% narrower than by G₀W₀ in our tests."], "values": {"filled_shells": {"C 2p": {"electrons_per_atom": 2.6, "centre_eV": -5.61, "lower_mark_eV": -9.7, "upper_mark_eV": -2.5}, "H 1s": {"electrons_per_atom": 0.5, "centre_eV": -6.16, "lower_mark_eV": -9.5, "upper_mark_eV": -4.4}, "O 2p": {"electrons_per_atom": 4.8, "centre_eV": -3.57, "lower_mark_eV": -7.5, "upper_mark_eV": -1.6}, "N 2p": {"electrons_per_atom": 3.6, "centre_eV": -4.87, "lower_mark_eV": -9.4, "upper_mark_eV": -1.4}}, "shares_within_0.3_eV_of_the_valence_band_top_percent": {"N 2p": 50, "C 2p": 44, "O 2p": 4, "the rest": 1}, "shares_within_0.3_eV_of_the_conduction_band_bottom_percent": {"C 2p": 45, "N 2p": 37, "O 2p": 3, "H 1s": 2, "the rest": 12}, "shares_of_the_highest_filled_state_percent": {"N 2p": 54, "C 2p": 43, "O 2p": 2, "the rest": 1}, "shares_of_the_lowest_empty_state_percent": {"C 2p": 45, "N 2p": 33, "O 2p": 4, "H 1s": 4, "the rest": 14}}, "structure": {"cell": {"a": 7.135, "b": 8.011, "c": 8.44, "alpha": 71.11, "beta": 64.8, "gamma": 75.89}, "sites": [["C", "2i", 0.0408, 0.1855, 0.1087], ["C", "2i", 0.0589, 0.3149, 0.1856], ["C", "2i", 0.1025, 0.5508, 0.762], ["C", "2i", 0.2518, 0.3125, 0.1918], ["C", "2i", 0.2997, 0.6899, 0.2843], ["C", "2i", 0.3982, 0.8766, 0.4136], ["H", "2i", 0.1536, 0.9083, 0.9534], ["H", "2i", 0.1333, 0.7292, 0.3507], ["H", "2i", 0.2715, 0.7321, 0.8528], ["H", "2i", 0.2343, 0.9107, 0.493], ["H", "2i", 0.3316, 0.6637, 0.1561], ["H", "2i", 0.3537, 0.5731, 0.3708], ["H", "2i", 0.3538, 0.9496, 0.1704], ["H", "2i", 0.4305, 0.1907, 0.8281], ["H", "2i", 0.4646, 0.7589, 0.4904], ["H", "2i", 0.4831, 0.9887, 0.3733], ["O", "2i", 0.197, 0.0747, 0.049], ["N", "2i", 0.142, 0.8174, 0.8978], ["N", "2i", 0.2403, 0.4406, 0.7194], ["N", "2i", 0.4139, 0.3059, 0.1972], ["N", "2i", 0.4141, 0.8383, 0.2479]], "relaxed_in": "r²SCAN+rVV10", "starting_structure": "a measured one from the Crystallography Open Database"}, "ground_state": {"method": "r²SCAN+rVV10", "program": "our DFT code", "energy_above_hull_meV_per_atom": 190, "magnetic_order": "none"}, "notes_on_the_results": {"notes": ["The remaining notes are on the crystal's structure and ground state.", "Its volume ends 6% smaller than in the measured structure from which it began. The calculation leaves out thermal and zero-point expansion."]}, "run_times": {"this_property": ["Our DFT code, r²SCAN+rVV10 single point with density of states (42 atoms, 4×4×4 k-mesh, 576-point k-mesh for the density of states): 82 s on 16 vCPUs (AMD EPYC)."]}}